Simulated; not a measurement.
{"formula": "Tl3HoSc2Te6", "space_group": "C2/m", "property": "effective masses", "method": {"name": "r²SCAN+rVV10 without spin–orbit coupling or phonons, as the bare bands' conductivity masses, averaged over each edge's carriers at 300 K", "program": "Our DFT code and BoltzTraP2 26.3.1", "known_error": "We have no test with 4f electrons in the core, and in our tests on two lead chalcogenides, of whose gaps spin–orbit coupling takes much, masses without it were about four times the measured ones or more."}, "notes": ["A carrier's mass is the harmonic mean over directions.", "The distance to the next band is the least at one k-point, among the states within 0.1 eV of the edge.", "Spin–orbit coupling on its heavy atoms can change the masses markedly.", "Real 4f levels, which are left out, can lie within the gap, and then take the place of a band edge.", "Coordinates of k are in the reciprocal axes of the conventional cell.", "The remaining notes are on the crystal's structure and ground state.", "Ho is calculated as trivalent, with its 4f electrons held in the core, so their moment and levels are left out. Its PAW file is pslibrary's, regenerated with an added f projector that was set by agreement with VASP.", "Without spin–orbit coupling, a narrow gap in r²SCAN+rVV10 of a compound of Sb, Te, Hg or Tl can be too wide as well as too narrow."], "caution": "Some of these results are doubtful; see the notes after them.", "values": {"electron_mass_mₑ": 0.83, "electron_masses_by_direction_mₑ": {"along a": 0.53, "along b": 0.6, "normal to the ab plane": 22}, "electron_density_of_states_mass_mₑ": 3.9, "effective_density_of_conduction_states_at_300_K_per_cm3": 1.9e+20, "conduction_bottom_at": "zone-boundary point k = (0, 1, 0.5)", "distance_to_the_next_conduction_band_eV": 0.04, "hole_mass_mₑ": 0.2, "hole_masses_by_direction_mₑ": {"at 2° from the normal to the ab plane": 0.13, "across that direction": 0.28}, "hole_density_of_states_mass_mₑ": 0.21, "effective_density_of_valence_states_at_300_K_per_cm3": 2.4e+18, "valence_top_at": "zone-boundary point k = (0, 0, 0.5)", "distance_to_the_next_valence_band_eV": 0.92}, "structure": {"cell": {"a": 7.416, "b": 12.834, "c": 8.429, "beta": 107.03}, "sites": [["Tl", "2a", 0, 0, 0], ["Tl", "4g", 0, 0.3378, 0], ["Ho", "2d", 0, 0.5, 0.5], ["Sc", "4h", 0, 0.1673, 0.5], ["Te", "4i", 0.2245, 0, 0.7052], ["Te", "8j", 0.2414, 0.3283, 0.709]], "relaxed_in": "r²SCAN+rVV10", "starting_structure": "a calculated one from the Alexandria database"}, "ground_state": {"method": "r²SCAN+rVV10", "program": "our DFT code", "energy_above_hull_meV_per_atom": 4, "magnetic_order_without_4f_moments": "none"}, "notes_on_the_results": {"notes": ["HSE06 puts the conduction bottom near k = (0.49, 0.5, −0.21), so the electrons' masses may differ from these.", "Spin–orbit coupling, which is left out, may take much of so narrow a gap or invert it, which would make these masses false.", "The remaining notes are on the crystal's structure and ground state.", "A further run in VASP shows that spin–orbit coupling may open, close or invert a gap in the ground state."]}, "run_times": {"this_property": ["Our DFT code, r²SCAN+rVV10 single point with band energies, 6 runs (12 atoms, 63 k-points): from 23 s (bands at 108 k-points) to 51 s (bands at 320 k-points) on 16 vCPUs (Intel Xeon), summing to 3.5 min.", "BoltzTraP2, band interpolation and Boltzmann transport (12 atoms, 4 bands, 673 irreducible k-points): 31 s on 4 vCPUs (AMD EPYC).", "Together these used 59 vCPU-minutes."]}}